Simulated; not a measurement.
{"formula": "C16H20CuN14", "space_group": "P-1", "property": "refractive index and optical absorption", "method": {"name": "r²SCAN+rVV10 by independent particles, moved to HSE06's gap, without excitons, local fields, phonons or spin–orbit coupling", "program": "dft", "known_error": "We have no test on magnets, and in our tests on 54 other crystals with direct gaps over 1.2 eV, it missed the refractive index measured below the gap by 3% on average."}, "notes": ["In a magnet one shift for all transitions is crude, and those within an ion's own shell, which colour many such crystals, are missing. Local fields, which are strong in a molecule or a molecular ion, would lower the index most along its bonds, and can halve the birefringence.", "The onsets share the error of HSE06's gap. In our tests on 44 magnetic insulators of 3d metals, HSE06 missed the measured gap, mostly an edge of absorption, by 0.7 eV on average, and was usually too wide.", "Coordinates of k are in the reciprocal axes of the conventional cell.", "The remaining notes are on the crystal's structure and ground state.", "Without a U, the gap in r²SCAN+rVV10 of a compound with moments on an open d shell can be several times too narrow.", "r²SCAN+rVV10 can choose the wrong magnetic order, or give one to a crystal that really has none."], "caution": "The crystal's structure or ground state is in some doubt; see the notes after the results.", "values": {"refractive_index_at_long_wavelengths": 1.75, "electronic_permittivity": 3.07, "refractive_index_at_589_nm": 1.78, "refractive_index_at_589_nm_by_polarisation": {"at 44° from b": 1.58, "at 42° from a": 1.7, "at 22° from c": 2.05}, "birefringence_at_long_wavelengths": 0.427, "birefringence_at_589_nm": 0.469, "abbe_number": 32, "onset_of_direct_absorption_at_1_per_μm_eV": 4.02, "onset_above_band_gap_eV": 0.27, "onset_of_direct_absorption_at_10_per_μm_eV": 4.49, "direct_absorption_at_589_nm_per_μm": 0, "efficiency_of_an_ideal_solar_cell_0.5_μm_thick_by_direct_absorption_percent": 0.1}, "structure": {"cell": {"a": 6.364, "b": 8.331, "c": 9.157, "alpha": 68.68, "beta": 80.16, "gamma": 83.18}, "sites": [["Cu", "1a", 0, 0, 0], ["C", "2i", 0.0378, 0.1808, 0.6776], ["C", "2i", 0.1437, 0.9266, 0.2879], ["C", "2i", 0.1545, 0.6976, 0.8315], ["C", "2i", 0.2514, 0.5915, 0.0847], ["C", "2i", 0.2987, 0.3693, 0.5633], ["C", "2i", 0.2982, 0.2868, 0.7446], ["C", "2i", 0.3724, 0.1224, 0.1308], ["C", "2i", 0.413, 0.0723, 0.305], ["N", "2i", 0.1082, 0.3016, 0.5416], ["N", "2i", 0.1391, 0.1558, 0.797], ["N", "2i", 0.1375, 0.7148, 0.7009], ["N", "2i", 0.1542, 0.7003, 0.9709], ["N", "2i", 0.2022, 0.0131, 0.1389], ["N", "2i", 0.2489, 0.9493, 0.3916], ["N", "2i", 0.3286, 0.5063, 0.1974], ["H", "2i", 0.0584, 0.3233, 0.4356], ["H", "2i", 0.2278, 0.8763, 0.5101], ["H", "2i", 0.2486, 0.3818, 0.8023], ["H", "2i", 0.2837, 0.5097, 0.5225], ["H", "2i", 0.319, 0.2586, 0.082], ["H", "2i", 0.3917, 0.1847, 0.3415], ["H", "2i", 0.4404, 0.3305, 0.495], ["H", "2i", 0.4544, 0.2297, 0.7769], ["H", "2i", 0.4272, 0.9889, 0.6768], ["H", "2i", 0.5154, 0.0995, 0.0545]], "relaxed_in": "r²SCAN+rVV10", "starting_structure": "a measured one from the Crystallography Open Database"}, "ground_state": {"method": "r²SCAN+rVV10", "program": "dft", "energy_above_hull_meV_per_atom": 221, "magnetic_order": "ferromagnetic", "kind_of_order_is_decided_in_this_method": false}, "notes_on_the_results": {"notes": ["Every transition is moved up by 1.77 eV, which makes the least direct gap 3.78 eV, as in HSE06. The band gap in HSE06 is 3.75 eV, and without phonons nothing is absorbed between the two.", "The transition across r²SCAN+rVV10's least direct gap, at the zone-boundary point k = (0, 0.5, 0.5), is forbidden or nearly so: its Kane energy 2|p|²/m is under 0.01 eV. The first transition at that point whose mean Kane energy is 1 eV or more lies 1.87 eV higher.", "Some polarisation reaches 1 per μm at 3.91 eV, and at 4.78 eV all of them do, a spread of 0.87 eV. The first polarisation lies at 13° from b and the last at 16° from a, 66° apart. In between, the strongest absorption falls back to 0.10 per μm, at 4.30 eV.", "Up to 11 eV, the mean ε₂, smoothed by 0.1 eV, has peaks of 1.7 at 5.0 eV, 1.1 at 5.6 eV, 1.6 at 6.7 eV and 7.0 at 7.7 eV.", "The remaining notes are on the crystal's structure and ground state.", "Its volume ends 6% smaller than in the measured structure from which it began. The calculation leaves out thermal and zero-point expansion.", "The magnetic order is undecided, since the lowest states are too close to rank with confidence.", "The gap depends on the order: in r²SCAN+rVV10 and on the same k-points, another state, with opposed spins and no net moment, has a gap that is 0.06 eV wider."]}, "run_times": {"this_property": ["HSE06 single point with band energies (51 atoms, 24 k-points, bands at 4 k-points, spin-polarised): 42 s on 32 vCPUs (AMD EPYC).", "r²SCAN+rVV10 single point with independent-particle optics (51 atoms, 96 k-points, 48-point k-mesh for the optics, 202 bands, k·p interpolation between the k-points, spin-polarised): 1.7 min on 16 vCPUs (AMD EPYC).", "r²SCAN+rVV10 single point with independent-particle optics (51 atoms, 96 k-points, 1 k-point for the optics, 65 empty bands, spin-polarised): 99 s on 16 vCPUs (AMD EPYC).", "Together these used 76 vCPU-minutes."]}}